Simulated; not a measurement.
{"formula": "Sr3Ag8Zn3", "space_group": "C2/m", "property": "orbital make-up of the electronic states", "method": {"name": "r²SCAN, with Löwdin's projections of the states", "program": "our DFT code", "known_error": "In our tests on 61 crystals, our DFT code and VASP agreed within 0.05 eV on a centre and 1 point on a share nine times in ten, but another choice of orbitals often changes a share by 10 to 60% of itself, and typically moves a centre by 0.1 eV, or by 0.3 for an early metal's d and 0.7 for a metal's p."}, "notes": ["Our DFT code projects the states on free atoms' orbitals, made orthogonal by Löwdin's method, and our own script averages over energy, so counts and shares are approximate.", "A shell's centre is the mean energy of the middle 80% of its filled states, over all its element's atoms, and its marks are the means around their 10% and 90% points. Its count includes its share of the bonds, so a formally empty shell has one too.", "In our tests against measurement (in arXiv:1505.05245 and arXiv:2007.11150), r²SCAN put the d states of Zn and Cd 1.6 to 3.2 eV too high.", "Energies are from the Fermi level, and states are counted down to −12 eV, or −17 for Zn 3d. A shell may have gaps between its marks, so its centre is a mean and needn't be a level. Weight in a distant band can pull a mark far out, and the centre too.", "Densities of states are of both spins, and are converged to about 5%, except beside narrow peaks and in dips. Those at the Fermi level are averaged over about 0.1 eV, so beside a steep edge they take in its tail.", "The empty d shell of Sr is projected on for the shares, and not for the counts.", "The d shell of Sr is wide enough to take in part of the neighbours' states, so its weight at the Fermi level can be too high."], "caution": "Some of these results are doubtful; see the notes after them.", "structure": {"cell": {"a": 16.673, "b": 4.678, "c": 9.471, "beta": 124.38}, "sites": [["Sr", "2a", 0, 0, 0], ["Sr", "4i", 0.2976, 0, 0.2933], ["Ag", "4i", 0.124, 0, 0.8363], ["Ag", "4i", 0.1307, 0, 0.4157], ["Ag", "4i", 0.3362, 0, 0.9677], ["Ag", "4i", 0.4966, 0, 0.6851], ["Zn", "2c", 0, 0, 0.5], ["Zn", "4i", 0.3309, 0, 0.678]], "relaxed_in": "r²SCAN", "starting_structure": "a calculated one from the Alexandria database"}, "values": {"filled_shells": {"Ag 4d": {"electrons_per_atom": 9.9, "centre_eV": -4.99, "lower_mark_eV": -5.9, "upper_mark_eV": -4.1}, "Zn 3d": {"electrons_per_atom": 10.0, "centre_eV": -7.48, "lower_mark_eV": -7.6, "upper_mark_eV": -7.1}}, "states_at_the_fermi_level_per_eV_per_atom": 0.38, "mean_states_per_eV_per_atom_in_ranges_from_the_fermi_level": {"−1.5 to 0 eV": 0.32, "−0.3 to 0 eV": 0.36, "0 to 0.3 eV": 0.42, "0 to 1.5 eV": 0.43}, "shares_at_the_fermi_level_percent": {"Sr 4d": 32, "Ag 4d": 5, "the rest": 63}, "states_at_the_fermi_level_per_eV_per_atom_of_its_element": {"Sr 4d": 0.56, "Ag 4d": 0.033, "Zn 3d": 0.005}}, "ground_state": {"method": "r²SCAN", "program": "our DFT code", "energy_above_hull_meV_per_atom": 34, "magnetic_order": "none"}, "notes_on_the_results": {"notes": ["Within 1.5 eV of the Fermi level the density of states, per eV and atom and averaged over about 0.1 eV, is highest (0.49) at +0.50 eV. Within 1.5 eV of the Fermi level it is lowest (0.29) at −1.15 eV.", "The rest of the states lies in shells that aren't named, such as most elements' outer s, or in no orbital, as between the atoms. At the Fermi level it is so large that the named shells are a poor description. Most metals' empty p shells aren't projected on, so their neighbours' counts and shares take in part of that weight."]}, "run_times": {"this_property": ["Our DFT code, r²SCAN single point with density of states, 2 runs (14 atoms, 9×9×9 k-mesh, 16×16×16 k-mesh for the density of states): 4.0 to 4.3 min each on 16 vCPUs (AMD EPYC).", "Of these, the runs added for the analysis of the shells (methods run: r²SCAN) used 68 vCPU-minutes.", "Of these, the runs added for the analysis of the Fermi level (methods run: r²SCAN) used 65 vCPU-minutes.", "A calculation may also rest on runs that weren't added for it."]}}